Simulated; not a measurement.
{"formula": "Rb2Zn3S4", "space_group": "Ibam", "property": "electronic permittivity and Born charges", "method": {"name": "HSE06 perturbation theory, with the ions held, on the structure from r²SCAN", "program": "dft", "known_error": "In our tests of HSE06 on 19 crystals without moments, the electronic permittivity was typically 2% from the measured one, and at worst 35% too low."}, "notes": ["The indices and the reflectance, at normal incidence, hold well below the gap and above the vibrations, and the polarisability is by Clausius and Mossotti's relation. A single permittivity is a mean over directions, and the single index and the reflectance follow from the mean electronic permittivity. The principal indices are listed lowest first, and the birefringence is their spread.", "Tensors have x along a and y in the plane of a and b, and a Born tensor is that of the atom at its site's listed position, with a row for each direction of the field. An element's sites are numbered in the structure's order.", "The structure's stability wasn't tested in HSE06.", "The remaining notes are on the crystal's structure and ground state.", "The gap in r²SCAN is typically 20 to 30% too narrow, by our tests."], "caution": "Some of these results are doubtful; see the notes after them.", "values": {"electronic_permittivity": 4.08, "refractive_index": 2.02, "principal_refractive_indices": [1.923, 2.06, 2.073], "birefringence": 0.15, "reflectance_below_the_gap": 0.114, "electronic_polarisability_Å3_per_formula_unit": 26.1, "electronic_permittivity_tensor": [[4.3, 0, 0], [0, 4.24, 0], [0, 0, 3.7]], "born_charges_e": [{"site": "Rb", "mean": 1.36, "tensor": [[1.22, 0.1, 0], [0.02, 1.23, 0], [0, 0, 1.62]]}, {"site": "Zn1", "mean": 1.8, "tensor": [[1.71, 0, 0], [0, 2.62, 0], [0, 0, 1.07]]}, {"site": "Zn2", "mean": 1.73, "tensor": [[2.3, 0, 0.38], [0, 1.78, 0], [0.1, 0, 1.12]]}, {"site": "S", "mean": -2.0, "tensor": [[-2.19, -0.24, 0.11], [-0.33, -2.16, -0.25], [0.16, -0.19, -1.64]]}]}, "structure": {"cell": {"a": 5.747, "b": 11.108, "c": 13.54}, "sites": [["Rb", "8j", 0.2337, 0.379, 0], ["Zn", "4a", 0, 0, 0.25], ["Zn", "8g", 0, 0.2754, 0.25], ["S", "16k", 0.2218, 0.1326, 0.1517]], "relaxed_in": "r²SCAN", "starting_structure": "a calculated one from the Materials Project"}, "ground_state": {"method": "r²SCAN", "program": "dft", "energy_above_hull_meV_per_atom": 0, "magnetic_order": "none"}, "notes_on_the_results": {"notes": ["Those differ slightly, which adds to the error of any difference between the runs, and can by itself fail a check.", "The field's k-mesh was a little too coarse. So HSE06's response is corrected by two thirds of the change that r²SCAN shows from that mesh to a converged one, since HSE06's electronic permittivity changed by about that share in our tests. Uncorrected, the mean electronic permittivity is 4.03."]}, "run_times": {"this_property": ["HSE06 single point (18 atoms, 16 k-points): 30 s on 16 vCPUs (Intel Xeon).", "HSE06 DFPT permittivity and Born charges with their ground state (18 atoms, 16 k-points): 17 min on 32 vCPUs (Intel Xeon).", "r²SCAN DFPT permittivity and Born charges with their ground state (18 atoms, 16 k-points): 2.5 min on 16 vCPUs (Intel Xeon).", "r²SCAN DFPT permittivity and Born charges with their ground state (18 atoms, 24 k-points, further k-points of its own for the field's response): 35 s on 16 vCPUs (Intel Xeon).", "Together these used 10 vCPU-hours."]}}